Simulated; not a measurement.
{"formula": "Sb2OF8", "space_group": "P2/c", "property": "relaxed structure and formation energy", "method": {"name": "r²SCAN+rVV10", "program": "dft", "known_error": "On crystals of molecules or chains in our tests, it missed measured formation enthalpies by 0.07 eV per atom and volumes by 3% on average; but in 131 F-rich crystals, r²SCAN+rVV10, mostly without a U, made every volume smaller than the measured one, by 6% on average. Its competing phases and elements may have used any of our builds. Put on one zero, their energies agreed within 0.13 meV per atom in nine of ten, but about one magnetic run in fifty ended in another state."}, "notes": ["The values with spin–orbit coupling rest on a further run, with no atom moved. All the others leave it out.", "The hull is built from a list of measured and predicted phases of these elements, in the same method. Most of those were relaxed by a learned potential and then loosely by DFT, which in a few left the potential's cell as it was.", "A label such as Sb1 counts that element's sites, in the structure's order.", "The formation energy is relative to rhombohedral Sb, O₂ molecules and F₂ molecules.", "The gap of a halide in r²SCAN+rVV10 is typically 25 to 35% too narrow, by our tests."], "structure": {"cell": {"a": 8.006, "b": 4.954, "c": 15.788, "beta": 106.1}, "sites": [["Sb", "4g", 0.0156, 0.0565, 0.154], ["Sb", "4g", 0.4173, 0.2582, 0.625], ["O", "4g", 0.1901, 0.089, 0.6142], ["F", "2e", 0, 0.7732, 0.25], ["F", "2f", 0.5, 0.9056, 0.25], ["F", "4g", 0.0046, 0.4056, 0.3888], ["F", "4g", 0.156, 0.185, 0.275], ["F", "4g", 0.1726, 0.0878, 0.928], ["F", "4g", 0.3335, 0.4057, 0.5131], ["F", "4g", 0.3447, 0.448, 0.1811], ["F", "4g", 0.3567, 0.3942, 0.8488], ["F", "4g", 0.4914, 0.0682, 0.0892]], "relaxed_in": "r²SCAN+rVV10", "before_relaxation": {"source": "a calculated one from the Alexandria database", "space_group": "P2/c", "cell": {"a": 8.33, "b": 5.416, "c": 16.548, "beta": 104.08}, "sites": [["Sb", "4g", 0.0223, 0.0564, 0.1581], ["Sb", "4g", 0.4136, 0.2444, 0.6287], ["O", "4g", 0.2011, 0.0596, 0.6202], ["F", "2e", 0, 0.7939, 0.25], ["F", "2f", 0.5, 0.8956, 0.25], ["F", "4g", 0.0048, 0.3762, 0.3862], ["F", "4g", 0.1504, 0.1792, 0.2737], ["F", "4g", 0.1535, 0.0962, 0.9172], ["F", "4g", 0.327, 0.3663, 0.5202], ["F", "4g", 0.3305, 0.4913, 0.1821], ["F", "4g", 0.3763, 0.3951, 0.8547], ["F", "4g", 0.4963, 0.0562, 0.097]]}}, "values": {"formation_energy_eV_per_atom": -2.261, "energy_above_hull_meV_per_atom": 60, "cohesive_energy_eV_per_atom": 3.67, "band_gap_eV": 3.32, "gap_is_direct": false, "least_direct_gap_eV": 3.35, "density_g_per_cm3": 4.54, "volume_Å3_per_atom": 13.67, "magnetic_order": "none", "formation_energy_with_spin_orbit_eV_per_atom": -2.253, "band_gap_with_spin_orbit_eV": 3.33, "least_direct_gap_with_spin_orbit_eV": 3.35, "dimensions_of_bonding": 1, "is_polar": false, "nearest_neighbours_Å": {"Sb–O": 1.83, "Sb–F": 1.84}, "neighbours": {"Sb1": "1 O at 1.83 Å and 5 F at 1.84 to 2.10 Å [SbOF₅ octahedron, uneven bonds, angles 69 to 104°]", "Sb2": "5 F at 1.86 to 2.07 Å and 1 O at 1.97 Å [SbF₅O octahedron, uneven bonds, angles 84 to 98°]", "O": "2 Sb at 1.83 and 1.97 Å (156° apart)", "F1 and F4": "2 Sb at 2.03 to 2.10 Å (96 to 98° apart)", "F2": "2 Sb at 2.07 Å (134° apart)", "F3, F5, F6, F7, F8 and F9": "1 Sb at 1.84 to 1.88 Å"}, "shortest_distances_of_other_pairs_Å": {"Sb–Sb": 3.11}, "lowest_mixture_of_other_formulas": [{"formula": "SbF5", "space_group": "I4/m", "share_of_atoms": 0.818, "formation_energy_eV_per_atom": -2.438, "structure_is_by_analogy": true}, {"formula": "SbO2F", "space_group": "P2_1/c", "share_of_atoms": 0.182, "formation_energy_eV_per_atom": -1.791, "structure_is_from": "our own calculations"}], "energy_above_that_mixture_meV_per_atom": 60}, "notes_on_the_results": {"notes": ["DFT reaches this structure both by itself and after a learned potential has taken the relaxation's first steps. No distortion of lower symmetry was looked for, except any that an order of spins or orbitals brings, so the crystal may be unstable against one.", "Through its 1 O and 5 F, Sb1 shares a face with 1 Sb, and a corner with 1 Sb (Sb–O–Sb 156°). Through its 1 O and 5 F, Sb2 shares corners with 2 Sb (Sb–O/F–Sb 134 to 156°).", "The strongest bonds, judged by their lengths, form chains, and the shortest contact between those is F–F at 2.69 Å.", "No moments survive from a start with parallel spins.", "The band gap is indirect, from the zone-boundary point k = (0, 0.5, 0) to Γ. The least direct gap lies at Γ. Here k is in the reciprocal axes of the conventional cell."]}, "run_times": {"relaxation_and_ground_state": ["The learned potential PET-MAD, first guess at the structure, which DFT may not use (44 atoms): 22 s on 4 vCPUs (Intel Xeon).", "r²SCAN+rVV10 single point, 3 runs (44 atoms): from 18 s (12 k-points) to 32 s (18 k-points, spin-polarised) on 16 vCPUs (Intel Xeon), summing to 79 s.", "r²SCAN+rVV10 relaxation, 4 runs (44 atoms): from 15 s (12 k-points, 5 steps) to 34 s (64 k-points, 2 steps) on 16 vCPUs, summing to 93 s.", "r²SCAN+rVV10 single point with band energies, 2 runs (44 atoms, 18 k-points): 38 s (bands at 18 k-points) and 52 s (bands at 54 k-points) on 16 vCPUs (Intel Xeon).", "r²SCAN+rVV10+SOC single point with band energies (44 atoms, 12 k-points, bands at 12 k-points): 40 s on 16 vCPUs (Intel Xeon).", "Together these used 82 vCPU-minutes."]}}